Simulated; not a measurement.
{"formula": "Sr3Mo2O7", "space_group": "Immm", "property": "vacancy", "of": {"defect": "O vacancy", "charge": 0}, "method": {"name": "r²SCAN+U (U = 2.7 eV on Mo) supercell, relaxed in a fixed cell", "program": "dft", "known_error": ""}, "notes": ["An element's sites are numbered in the order in which the structure lists them.", "The remaining notes are on the crystal's structure and ground state.", "r²SCAN+U can choose the wrong magnetic order, or give one to a crystal that really has none.", "With a U, an order of the d orbitals can distort a crystal far more than it really does."], "caution": "Some of these results are doubtful; see the notes after them.", "structure": {"cell": {"a": 3.899, "b": 4.048, "c": 20.863}, "sites": [["Sr", "2a", 0, 0, 0], ["Sr", "4i", 0, 0, 0.1868], ["Mo", "4i", 0, 0, 0.4016], ["O", "2c", 0.5, 0.5, 0], ["O", "4i", 0, 0, 0.3028], ["O", "4j", 0.5, 0, 0.0974], ["O", "4j", 0.5, 0, 0.4024]], "relaxed_in": "r²SCAN+U (U = 2.7 eV on Mo)", "starting_structure": "a calculated one from the Materials Project"}, "values": {"formation_energy_with_its_atom_put_in_its_element_eV": null, "element_as": null, "change_of_net_moment_muB": null}, "ground_state": {"method": "r²SCAN+U", "program": "dft", "energy_above_hull_meV_per_atom": 19, "magnetic_order": "antiferromagnetic", "kind_of_order_is_decided_in_this_method": false}, "notes_on_the_results": {"notes": ["Those differ slightly, which adds to the error of any difference between the runs, and can by itself fail a check.", "Its energy isn't settled. The crystal itself has a lower form, into which the defect lets it relax. With the atom put back, the supercell of 96 atoms relaxes to 17 meV per atom under the crystal, or 1.61 eV in all. There O has moved furthest, by 0.23 Å, and to within 0.1 Å the space group is P-1. In a supercell of 96 atoms that repeats every 11.2 Å, the calculation gave 5.15 eV for the vacancy on O4, against O₂'s fitted energy. The vacancy is set against the supercell relaxed without it, which lies 1.61 eV under the undistorted crystal. The cell's net moment changed by 2.00 μB. A lone vacancy's energy in this crystal may be very different, so nothing here counts as a value. A learned potential (PET-OMat) finds the crystal itself ready to distort, as DFT does, so DFT started from the undistorted crystal. Other minima weren't looked for, and one may be lower.", "The remaining notes are on the crystal's structure and ground state.", "The crystal's relaxation began in space group I4/mmm with 12 atoms in the primitive cell, and didn't keep that symmetry.", "Another structure of this formula, one built by analogy in space group P1, lies 18 meV per atom below the crystal.", "The magnetic order is in doubt, since the runs that ranked the orders may have filled the orbitals differently.", "The crystal comes out as a metal with its U, which suits insulators: a U favours moments, and an order of charges or orbitals that would open a gap can be missed."]}, "run_times": {"this_property": ["The learned potential PET-OMat, relaxations of a supercell with a vacancy (95 atoms, 4 defect positions): 4.3 min on 16 vCPUs (AMD EPYC).", "r²SCAN+U relaxation in a fixed cell, 5 runs (18 k-points, spin-polarised): from 15 min (96 atoms, 8 steps) to 50 min (95 atoms, 24 steps) on 16 vCPUs (Intel Xeon), summing to 2.6 h.", "r²SCAN+U single point, 2 runs (24 atoms, spin-polarised): 17 s (72 k-points) and 73 s (480 k-points) on 16 vCPUs (Intel Xeon).", "r²SCAN+U single point (95 atoms, 120 k-points, spin-polarised): 21 min on 32 vCPUs (Intel Xeon).", "r²SCAN+U single point (96 atoms, 120 k-points, spin-polarised): 76 min on 32 vCPUs (Intel Xeon).", "Together these used 96 vCPU-hours.", "Its runs, timed or not, include those on the perfect crystal, but not any shared ones behind its element's energy."]}}